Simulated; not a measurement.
{"fragment": "Mo(cyclo[C(CHCH3)CHCHCHCH])", "formula": "MoC7H8", "face": "Mo(110)", "about": "Part of a network of reactions for the thermal atomic layer deposition of Mo on itself. The slab was cut from the crystal at rev-vdW-DF2's lattice (a = 3.149 Å), and is 6.7 Å thick, with its lowest 50% of atoms held. In rev-vdW-DF2's tests of this slab with Cl, CO and an adatom, a finer k-mesh than the energies' moved an energy of adsorption by up to 0.03 eV (1.5%), a wider cell (where the site was the same) by 0.02 eV (0.8%), and more held layers by 0.02 eV (0.9%), where the percentages are of those energies' mean size. ", "method": "Plane-wave PAW DFT. rev-vdW-DF2 made the structures and vibrations, from starts that learned potentials proposed, and r²SCAN+rVV10, optB88-vdW and RPBE are single points on those structures. optB88-vdW is close kin to rev-vdW-DF2, so their agreement shows little, and RPBE has no dispersion, so it binds large fragments too weakly. A star marks what is adsorbed. Each fragment is alone in its cell on a clean face, where a film that grows is crowded and rough. Energies are electronic, with no zero-point energy unless they say so. The slab is Mo64, with its lowest 32 atoms held, in a cell of 1.12 nm² by 25 Å, with a dipole correction. Its k-mesh is 2×2 shifted for structures and 3×3 for energies, which are extrapolated from a Gaussian smearing of 0.2 eV. Each energy had a search for lower electronic states. rev-vdW-DF2's also tested for a magnet, and the other methods have spin only where it found one. Free molecules and solids were relaxed in rev-vdW-DF2 too, in cells and meshes of their own, and each method has one cutoff for them and the slab. Atoms count as bonded within 1.22 times the sum of their covalent radii plus 0.1 Å, and hollows of different stacking aren't told apart. Wavenumbers are with the slab held still, so by the reduced mass the stretch of a bond to one of its atoms is too low, by up to about half where that atom is much the lighter.", "search": "The learned potential PET-MAD relaxed 112 starts, which were made by docking it at random sites. It then tried 96 changes to the lowest. Another learned potential relaxed 144 more starts. DFT relaxed 6 of the proposed structures. Its state came from none of those searches' starts, but from a second search or a saddle's descent.", "known_errors": ["Against 9 binding energies of H, O and small molecules on Ru, Rh and Ir, derived from measurements, the mean absolute error was 0.33 eV (29% of the mean size) in rev-vdW-DF2, 0.49 (43%) in r²SCAN+rVV10, 0.33 (29%) in optB88-vdW and 0.29 (25%) in RPBE. In rev-vdW-DF2, all of them were too strong. RPBE's error is mostly that of NH₃ and two alkanes, which it binds too weakly or not at all. In rev-vdW-DF2, 7 differences between them of over 0.2 eV (0.61 on average) were 25% off, and 100% had the right sign. So rev-vdW-DF2 missed our pass mark (0.2 eV and 25%, with differences under 50% off and 85% right in sign). Trends between faces are barely tested. No measured case had a halogen, a precursor or a large ligand, or was on Mo or a compound.", "In all 26 whole reactions that were checked against tabulated enthalpies (of metal halides, carbonyls and RuO₄), all four methods put the way from the gaseous precursor to the film too far uphill, by a mean 1.6 to 1.9 eV a molecule (47% to 57% of the mean size). Their spread doesn't show this error, and how it's shared among the steps is unknown.", "A random 75 early fragments were searched again, about three times as hard and from another seed. In rev-vdW-DF2 that found a state over 0.1 eV lower (3% of a mean formation energy) in 6 of them, by at most 0.8 eV. The larger ones among them had had about 50 to 65 starts on PET-MAD, where later ones have 112."], "first_starts_that_became_something_else_on_PET-MAD": {"Mo(cyclo[CCH(CH)CH(CH3)CH(CH)])*": 1}, "formation_energy_eV": {"reaction": "Mo(solid) + 7 CH4(g) → Mo(cyclo[C(CHCH3)CHCHCHCH])* + 10 H2(g)", "rev-vdW-DF2": 5.72, "r²SCAN+rVV10": 6.41, "optB88-vdW": 5.86, "RPBE": 8.41, "range": "2.69 eV, 41% of their mean size (0.69 eV without RPBE)", "signs": "agree"}, "in_rev-vdW-DF2": {"bonded": "Mo to 4 Mo; C to 2 Mo (×2); C to 1 Mo (×3); C to 3 Mo", "bonds_to_the_slab_Å": {"Mo1–Mo(s)": [2.4, 2.41, 2.7, 3.0], "C6–Mo(s)": [2.44, 2.46], "C8–Mo(s)": [2.15], "C9–Mo(s)": [2.42, 2.59, 2.65], "C11–Mo(s)": [2.34, 2.45], "C13–Mo(s)": [2.19], "C15–Mo(s)": [2.49]}, "own_bonds_Å": {"C2–C6": 1.52, "C6–C8": 1.46, "C8–C9": 1.48, "C9–C11": 1.52, "Mo1–C13": 2.5, "C11–C13": 1.5, "C8–C15": 1.44, "C13–C15": 1.48}, "bader_charge_e": -1.4, "bader_charges_e": {"Mo1": 0.02, "C2": -0.02, "C6": -0.27, "C8": -0.15, "C9": -0.31, "C11": -0.29, "C13": -0.27, "C15": -0.2}, "work_function_eV": {"clean": 4.84, "with_it": 3.79}, "d_band_centre_of_the_bonded_atoms_when_clean_eV": -0.21, "largest_move_of_a_slab_atom_Å": 0.2, "wavenumbers_cm-1": "89 102 124 139 165 212 225 252 262 274 287 346 422 446 541 597 625 701 745 782 799 838 866 881 911 947 974 977 1017 1025 1093 1156 1161 1198 1232 1289 1329 1368 1381 1483 2542 2689 2774 2886 2908 2999 3017 3017", "poses_and_their_eV_above_it_on_the_structures_mesh": [["Mo to 4 Mo; C to 2 Mo (×2); C to 1 Mo (×3); C to 3 Mo", 0.0], ["Mo to 4 Mo; C to 1 Mo (×3); C to 2 Mo (×3)", 0.3], ["Mo to 4 Mo; C to 1 Mo (×3); H to 1 Mo (×2); C to 2 Mo; C to 3 Mo", 0.33], ["Mo to 4 Mo; C to 1 Mo (×4); H to 1 Mo; C to 2 Mo (×3)", 0.37], ["Mo to 3 Mo; C to 1 Mo (×4); C to 3 Mo; C to 2 Mo", 0.61], ["Mo to 4 Mo; C to 1 Mo (×4); C to 2 Mo (×2)", 0.71]], "structure_Å": "Mo1 0.00 0.00 1.86; C2 -1.53 6.09 2.72; H3 -0.54 6.05 2.16; H4 -1.25 5.64 3.69; H5 -1.78 7.14 2.86; C6 -2.67 5.33 2.06; H7 -3.67 5.78 2.28; C8 -2.68 3.89 2.25; C9 -3.82 2.98 1.96; H10 -4.81 3.23 2.39; C11 -3.28 1.57 2.07; H12 -3.83 0.81 2.64; C13 -1.80 1.66 2.33; H14 -1.41 1.11 3.22; C15 -1.48 3.10 2.22; H16 -0.50 3.49 2.54; Mo(s) -0.79 -1.37 0.06; Mo(s) -1.76 1.18 0.19; Mo(s) 1.97 -1.34 0.05; Mo(s) 1.05 1.19 0.05; Mo(s) -2.54 3.86 0.10; Mo(s) -3.55 6.37 0.03; Mo(s) -4.40 1.24 0.05; Mo(s) -5.34 3.78 0.03"}, "notes_on_the_results": {"doubts": ["It has a ring that lies on the slab, and holds its Mo by only one carbon, so it's well on the way to splitting."]}, "run_times": ["a search for a fragment's poses with the learned potential PET-MAD (80 atoms): 559 s on 16 vCPUs (Intel Xeon).", "relaxations with a learned potential, and not DFT (80 atoms): 40 s on one shared H100.", "rev-vdW-DF2 relaxation of a slab, 7 runs (64 to 80 atoms): 29 to 902 s each on 16 vCPUs (AMD EPYC, Intel Xeon).", "rev-vdW-DF2 single point on a slab, with a search for lower electronic states, 3 runs (64 to 80 atoms): 20 to 1,160 s each on 16 vCPUs (AMD EPYC, Intel Xeon).", "r²SCAN+rVV10 single point on a slab, with a search for lower electronic states, 2 runs (64 to 80 atoms): 166 to 207 s each on 16 vCPUs (AMD EPYC).", "optB88-vdW single point on a slab, with a search for lower electronic states, 2 runs (64 to 80 atoms): 41 to 54 s each on 16 vCPUs (AMD EPYC).", "RPBE single point on a slab, with a search for lower electronic states, 2 runs (64 to 80 atoms): 45 to 59 s each on 16 vCPUs (AMD EPYC, Intel Xeon).", "rev-vdW-DF2 force constants of an adsorbate by finite differences in the DFT code, 3 runs (80 atoms): 454 to 701 s each on 16 vCPUs (AMD EPYC, Intel Xeon)."]}